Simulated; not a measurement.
{"material": "AlN with Zn on 16.7% of the cation sites and Zr on 16.7% of the cation sites, as a (0001) film at 0% biaxial strain", "wanted": "its permittivity, stiffness and piezoelectric constants", "series": ["AlN with 8 X on cation sites and 8 Zr on cation sites, in a cell of 48 formula units, as a film at 0% strain: the element X changes", "AlN with 8 Zn on cation sites and 8 X on cation sites, in a cell of 48 formula units, as a film at 0% strain: the element X changes", "AlN with n Zn on cation sites and n Zr on cation sites, in a cell of 48 formula units, as a film at 0% strain: the number n changes", "AlN with 8 Zn on cation sites and 8 Zr on cation sites, in a cell of 48 formula units, as a film: the strain changes"], "method": "Plane-wave PAW DFT in our DFT code, at 0 K, in a neutral periodic cell of 48 formula units, Al32Zn8Zr8N48, with a smooth cutoff centred at 570 eV (510 in HSE06). Structures were searched with the learned potential PET-MAD, and relaxed on the forces of r²SCAN+rVV10. The cations are in one fixed quasi-random arrangement. The film is a bulk cell with no surfaces, whose plane is held at this strain from the same composition's stress-free wurtzite phase (positive is tensile). Its height is free. Values in r²SCAN, PBEsol and LDA are each relaxed again in that functional, on its own lattice. Gaps are between the last filled and the first empty level on four k-points that include Γ, after a search for lower electronic states, and HSE06's are on the r²SCAN+rVV10 structures. Optical permittivities and Born charges are by perturbation theory, on k-points that our DFT code refines. The ions' harmonic response, the stiffness and the Berry phases are by finite differences on the k-point (¼, ¼, ¼).", "definitions": "Permittivities are relative and at fixed strain, stiffnesses are at fixed field, and piezoelectric constants are the proper ones. All are those of one domain, with no part from moving walls, hopping defects or a change of phase. Axis 3 is c, from a cation to the anion that it bonds along c, and the tensors are averaged about it. d33f = e33/C33 and e31f = e31 − e33·C13/C33 are a clamped film's, kt² = e33²/(e33² + ε₀·ε33·C33), and the sound speed is the longitudinal one at open circuit. Stiffnesses are the slopes of the stress in the strained state, and C13 is that of σ3. The effective polar frequency is that at which one vibration with all the Born charges' strength would give the ions' part of the permittivity. The shifts are means along axis 3, for a field or a strain along it, and linearity is tested only there. Coordinations are Hoppe's effective ones.", "known_errors": ["Mean errors of r²SCAN+rVV10 against measurements at room temperature, with marks that were set beforehand: undoped wurtzites' stiffness, 5% on 15 values (mark 10%); undoped wurtzites' piezoelectric constants, 17% on 6 values (mark 20%); undoped wurtzites' static permittivity, 8% on 5 values (mark 15%); AlScN's stiffness, 5% on 14 values (mark 10%) and 8% on 6 changes with doping (mark 50%); AlScN's piezoelectric constants e, 10% on 11 values (mark 20%) and 22% on 2 changes with doping (mark 50%); AlScN's piezoelectric constants d, 13% on 7 values (mark 30%); d33 in wurtzite alloys other than AlScN, 57% on 4 values (mark 30%), which misses; their gain in d33, 37% on 6 changes with doping (mark 50%); AlN alloys' coupling, 36% on 7 values (mark 30%) and 65% on 2 changes with doping (mark 50%), which misses; AlN alloys' sound speed, 6% on 5 values (mark 7%) and 20% on 3 changes with doping (mark 50%); AlN alloys' static permittivity, 19% on 8 values (mark 20%); wurtzites' optical permittivity, 12% on 11 values (mark 10%) and 37% on 5 changes with doping (mark 50%), which misses.", "For AlN and its alloys alone, the sizes were off by these amounts: static permittivity −35 to +15% (9 values); constants e −13 to +24% (14 values); constants d −22 to +28% (9 values); coupling −4 to +94% (7 values); stiffness −16 to +14% (19 values); optical permittivity −6 to −3% (3 values).", "Most alloys' measured values are films' or resonators', and laboratories differ by up to about half, so that error may not all be the method's. Strained films, GaN's piezoelectric constants and hosts other than AlN, GaN and ZnO weren't checked against measurements.", "Against denser k-meshes, in three alloys, the semilocal permittivities, stiffnesses and e33 moved by 0.2% at most, and the shears' e by under 2%.", "In 8 polar cells VASP, along our DFT code's patterns of shifts, differed on average by 12.6% in the ions' part of ε33, 1.2% in e33 and 0.3% in C33.", "In 12 nitride alloys, the standard deviation between two or three quasi-random arrangements was 0 to 8% in e33, 1 to 12% in d33f and 0 to 5% in ε33."], "phases": {"wurtzite": {"static_permittivity_33": {"r²SCAN+rVV10": 13.8, "r²SCAN": 13.9, "PBEsol": 14.91, "LDA": 14.53}, "static_permittivity_11": {"r²SCAN+rVV10": 10.07, "r²SCAN": 10.1, "PBEsol": 10.69, "LDA": 10.47}, "optical_permittivity_33": {"r²SCAN+rVV10": 5.43, "r²SCAN": 5.4, "PBEsol": 5.99, "LDA": 5.9}, "optical_permittivity_11": {"r²SCAN+rVV10": 5.24, "r²SCAN": 5.21, "PBEsol": 5.75, "LDA": 5.68}, "e33_C_per_m2": {"r²SCAN+rVV10": 2.09, "r²SCAN": 2.01, "PBEsol": 2.22, "LDA": 2.33}, "e31_C_per_m2": {"r²SCAN+rVV10": -0.68, "r²SCAN": -0.65, "PBEsol": -0.71, "LDA": -0.76}, "e15_C_per_m2": {"r²SCAN+rVV10": -0.33, "r²SCAN": -0.3, "PBEsol": -0.34, "LDA": -0.36}, "d33f_pm_per_V": {"r²SCAN+rVV10": 7.85, "r²SCAN": 7.56, "PBEsol": 9.18, "LDA": 9.18}, "e31f_C_per_m2": {"r²SCAN+rVV10": -1.65, "r²SCAN": -1.56, "PBEsol": -1.83, "LDA": -1.96}, "thickness_coupling_kt2_percent": {"r²SCAN+rVV10": 11.8, "r²SCAN": 11.0, "PBEsol": 13.4, "LDA": 14.2}, "C33_GPa": {"r²SCAN+rVV10": 266, "r²SCAN": 266, "PBEsol": 242, "LDA": 253}, "C11_GPa": {"r²SCAN+rVV10": 314, "r²SCAN": 313, "PBEsol": 296, "LDA": 311}, "C12_GPa": {"r²SCAN+rVV10": 144, "r²SCAN": 140, "PBEsol": 140, "LDA": 149}, "C13_GPa": {"r²SCAN+rVV10": 124, "r²SCAN": 120, "PBEsol": 122, "LDA": 131}, "C44_GPa": {"r²SCAN+rVV10": 93, "r²SCAN": 93, "PBEsol": 85, "LDA": 89}, "sound_speed_along_c_km_per_s": {"r²SCAN+rVV10": 8.42, "r²SCAN": 8.4, "PBEsol": 8.12, "LDA": 8.25}, "gap_eV": {"r²SCAN+rVV10": 2.16, "r²SCAN": 2.18, "PBEsol": 1.83, "LDA": 1.78, "HSE06": 2.98}, "lattice_constants_A": {"r²SCAN+rVV10": [3.221, 5.06], "r²SCAN": [3.225, 5.072], "PBEsol": [3.225, 5.055], "LDA": [3.2, 5.01]}, "what_explains_them_in_r²SCAN+rVV10": {"c_over_a": 1.571, "mean_u": 0.3875, "least_and_most_buckling_of_a_column_A": [0.34, 0.67], "volume_per_cation_site_A3": 22.73, "density_g_per_cm3": 4.245, "by_element": {"Al": {"coordination": 3.9, "bond_A": 1.899, "bader_charge_e": 2.49, "born_charge_11_33_e": [2.64, 2.77], "shift_against_N_pm_per_MV_per_cm": 0.26, "shift_against_N_pm_per_percent_of_strain": 0.94}, "Zn": {"coordination": 3.9, "bond_A": 2.037, "bader_charge_e": 1.09, "born_charge_11_33_e": [1.83, 1.96], "shift_against_N_pm_per_MV_per_cm": 0.37, "shift_against_N_pm_per_percent_of_strain": 1.06}, "Zr": {"coordination": 4.0, "bond_A": 2.064, "bader_charge_e": 2.29, "born_charge_11_33_e": [3.93, 4.31], "shift_against_N_pm_per_MV_per_cm": 0.59, "shift_against_N_pm_per_percent_of_strain": 2.57}, "N": {"coordination": 3.8, "bond_A": 1.938, "bader_charge_e": -2.23, "born_charge_11_33_e": [-2.72, -2.89]}}, "mean_stress_in_the_plane_GPa": 0.0, "effective_polar_frequency_11_33_per_cm": [582, 468], "ions'_part_of_the_permittivity_33": {"linear": 8.36, "between fields of ±1 MV/cm": 8.35}, "with_the_ions_clamped": {"e33_C_per_m2": -0.62, "C33_GPa": 408}, "ions'_part_of_e33_C_per_m2": {"linear": 2.71, "between strains of ±0.5%": 2.71}}}}, "changes": {"from": "AlN with Zn on 16.7% of the cation sites and Zr on 16.7% of the cation sites, stress-free", "the wurtzite phase's static permittivity along c": {"r²SCAN+rVV10": 0.01, "r²SCAN": 0.0, "PBEsol": 0.0, "LDA": 0.0, "methods_agree_on_the_sign": "too close to tell"}, "the wurtzite phase's e33, in C/m²": {"r²SCAN+rVV10": 0.0, "r²SCAN": 0.0, "PBEsol": 0.0, "LDA": 0.01, "methods_agree_on_the_sign": "too close to tell"}, "the wurtzite phase's d33 with its plane clamped, in pm/V": {"r²SCAN+rVV10": 0.0, "r²SCAN": 0.01, "PBEsol": 0.0, "LDA": 0.02, "methods_agree_on_the_sign": "too close to tell"}, "the wurtzite phase's thickness coupling kt², in %": {"r²SCAN+rVV10": 0.0, "r²SCAN": 0.0, "PBEsol": 0.0, "LDA": 0.0, "methods_agree_on_the_sign": "too close to tell"}, "the wurtzite phase's C33, in GPa": {"r²SCAN+rVV10": 0, "r²SCAN": 0, "PBEsol": 0, "LDA": -1, "methods_agree_on_the_sign": "too close to tell"}}, "r²SCAN+rVV10_structure_of_the_wurtzite_phase": {"cell_A": [[9.662, 0.0, 0.0], [0.0, 11.156, 0.0], [0.0, 0.0, 10.12]], "fractional_positions": {"Al": "0.9923 0.0099 0.9997; 0.1647 0.2417 0.0016; 0.0021 0.1616 0.2506; 0.9932 0.0069 0.5022; 0.1612 0.2466 0.5037; 0.9984 0.1691 0.7501; 0.1679 0.4084 0.7489; 0.9995 0.6754 0.2601; 0.1628 0.9303 0.2504; 0.9960 0.4976 0.5161; 0.9866 0.6679 0.7477; 0.1636 0.9358 0.7527; 0.3301 0.1658 0.2549; 0.5040 0.4020 0.2506; 0.5057 0.2435 0.5057; 0.3370 0.4916 0.0030; 0.5053 0.7547 0.9906; 0.5018 0.9284 0.2563; 0.5116 0.7570 0.5075; 0.4992 0.9167 0.7484; 0.8310 0.2392 0.9943; 0.6667 0.1573 0.2550; 0.6689 0.9978 0.5006; 0.8327 0.2442 0.5067; 0.6702 0.1594 0.7437; 0.8256 0.4107 0.7479; 0.6594 0.4996 0.9909; 0.8357 0.9255 0.2552; 0.6716 0.4996 0.5116; 0.8315 0.7555 0.5053; 0.6686 0.6686 0.7538; 0.8332 0.9209 0.7510", "Zn": "0.1654 0.4052 0.2542; 0.3403 0.9988 0.0044; 0.3406 0.0089 0.4996; 0.3310 0.1602 0.7426; 0.5032 0.4129 0.7466; 0.3427 0.6661 0.7566; 0.6676 0.9912 0.0004; 0.8242 0.7632 0.9995", "Zr": "0.9990 0.4947 0.9873; 0.1578 0.7640 0.9759; 0.1719 0.7629 0.5145; 0.5002 0.2424 0.9856; 0.3329 0.6692 0.2252; 0.3364 0.4914 0.4961; 0.8370 0.4084 0.2529; 0.6718 0.6713 0.2418", "N": "0.9973 0.0034 0.1902; 0.1624 0.2378 0.1887; 0.9952 0.1685 0.4391; 0.1488 0.4135 0.4532; 0.9967 0.0066 0.6885; 0.1527 0.2524 0.6878; 0.9979 0.1730 0.9396; 0.1803 0.4073 0.9397; 0.9987 0.5165 0.1929; 0.1516 0.7629 0.1947; 0.9953 0.6627 0.4516; 0.1493 0.9258 0.4362; 0.9965 0.4984 0.7072; 0.1528 0.7594 0.7210; 0.9867 0.6649 0.9317; 0.1544 0.9384 0.9378; 0.3331 0.0011 0.2099; 0.5040 0.2412 0.1982; 0.3326 0.1871 0.4402; 0.5230 0.4087 0.4383; 0.3321 0.9844 0.6920; 0.5122 0.2419 0.6899; 0.3205 0.1670 0.9441; 0.4982 0.4241 0.9481; 0.3447 0.4863 0.1970; 0.5049 0.7688 0.1824; 0.3484 0.6746 0.4371; 0.5146 0.9112 0.4399; 0.3213 0.4974 0.6930; 0.5115 0.7511 0.6913; 0.3389 0.6603 0.9778; 0.4988 0.9071 0.9317; 0.6692 0.9988 0.2046; 0.8329 0.2352 0.1862; 0.6713 0.1642 0.4431; 0.8346 0.4150 0.4571; 0.6685 0.9971 0.6874; 0.8332 0.2487 0.6918; 0.6796 0.1617 0.9288; 0.8167 0.4058 0.9424; 0.6601 0.4901 0.1840; 0.8462 0.7616 0.2059; 0.6712 0.6642 0.4480; 0.8359 0.9176 0.4451; 0.6783 0.5075 0.6942; 0.8308 0.7535 0.6915; 0.6599 0.6614 0.9457; 0.8462 0.9243 0.9333"}}, "run_times": ["one phase's search with PET-MAD, and its r²SCAN+rVV10 relaxations in our DFT code, 2 runs (96 atoms): 192 to 258 s each on 8 vCPUs (AMD EPYC).", "one phase's r²SCAN+rVV10 relaxations in our DFT code as a clamped film, with starts and steps from PET-MAD (96 atoms): 211 s on 8 vCPUs (AMD EPYC).", "r²SCAN+rVV10 relaxations and responses to fields and strains, for 1 phase, in our DFT code (96 atoms): 1,602 s on 16 vCPUs (Intel Xeon).", "the phases relaxed again in r²SCAN, in our DFT code, with steps from PET-MAD (96 atoms): 65 s on 8 vCPUs (AMD EPYC).", "r²SCAN relaxations and responses to fields and strains, for 1 phase, in our DFT code (96 atoms): 1,049 s on 16 vCPUs (Intel Xeon).", "the phases relaxed again in PBEsol, in our DFT code, with steps from PET-MAD (96 atoms): 57 s on 8 vCPUs (AMD EPYC).", "PBEsol relaxations and responses to fields and strains, for 1 phase, in our DFT code (96 atoms): 335 s on 16 vCPUs (AMD EPYC).", "the phases relaxed again in LDA, in our DFT code, with steps from PET-MAD (96 atoms): 101 s on 8 vCPUs (AMD EPYC).", "LDA relaxations and responses to fields and strains, for 1 phase, in our DFT code (96 atoms): 654 s on 16 vCPUs (Intel Xeon).", "HSE06 single points in our DFT code, with a search for lower electronic states (96 atoms): 11 s on one H100."]}